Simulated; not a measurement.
{"formula": "SrRuRhP2", "space_group": "I-4m2", "property": "plasma frequency and Fermi velocity", "method": {"name": "r²SCAN", "program": "The DFT code and BoltzTraP2 26.3.1", "known_error": "In our tests on 28 metals, its plasma frequencies missed the measured ones by 13% in the median and were mostly too high, most of all in the magnets Fe and FeSn, at 1.7 and 2.6 times the measured."}, "notes": ["BoltzTraP2 interpolated the bands from 210 irreducible k-points. The sums over the Fermi surface are at 300 K, without spin–orbit coupling. The plasma frequency is Drude's, unscreened. All electrons are taken to have one mean free path λ, which isn't calculated. Correlations that make electrons heavier are left out."], "structure": {"cell": {"a": 3.965, "c": 11.81}, "sites": [["Sr", "2a", 0, 0, 0], ["Ru", "2c", 0, 0.5, 0.25], ["Rh", "2d", 0, 0.5, 0.75], ["P", "4e", 0, 0, 0.3528]], "relaxed_in": "r²SCAN", "starting_structure": "a calculated one from the Open Quantum Materials Database"}, "values": {"plasma_frequency_eV": 3.61, "rms_fermi_velocity_1e5_m_per_s": 5.5, "resistivity_times_mean_free_path_1e-16_ohm_m2": 22.3, "lowest_plasma_frequency_eV": 2.22, "highest_plasma_frequency_eV": 4.14, "resistivity_times_mean_free_path_along_best_axis_1e-16_ohm_m2": 17.5, "resistivity_times_mean_free_path_along_worst_axis_1e-16_ohm_m2": 49.5}, "ground_state": {"method": "r²SCAN", "program": "dft", "energy_above_hull_meV_per_atom": 0, "magnetic_order": "none"}, "notes_on_the_results": {"notes": ["The plasma frequency is 4.14 eV in the ab plane and 2.22 along c, with a root mean square of 3.61. On their own k-mesh, these sums have 0.31 states per eV and atom at the Fermi level.", "The resistivity times λ is 17.5 × 10⁻¹⁶ Ω m² in the ab plane and 49.5 along c, with a harmonic mean of 22.3."]}, "run_times": {"this_property": ["r²SCAN single point with band energies, 3 runs (5 atoms, 512 k-points): from 12 s (bands at 87 k-points) to 25 s (bands at 320 k-points) on 4 vCPUs (AMD EPYC), summing to 59 s.", "BoltzTraP2, band interpolation and Boltzmann transport, 2 runs (5 atoms, 5 bands): 4 s (87 irreducible k-points) and 5 s (210 irreducible k-points) on 4 vCPUs (Intel Xeon).", "Together these used 4.5 vCPU-minutes."]}}